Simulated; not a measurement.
{"formula": "Sr4Fe2WMoO12", "space_group": "P-1", "property": "refractive index and optical absorption", "method": {"name": "r²SCAN+U by independent particles, moved to HSE06's gap, without excitons, local fields, phonons or spin–orbit coupling", "program": "dft", "known_error": "We have no test on magnets, and in our tests on 54 other crystals with direct gaps over 1.2 eV, it missed the refractive index measured below the gap by 3% on average."}, "notes": ["Those differ slightly, which adds to the error of any difference between the runs, and can by itself fail a check.", "In a magnet one shift for all transitions is crude, and those within an ion's own shell, which colour many such crystals, are missing. If p, d or f levels of W form a band edge, spin–orbit coupling mixes them, which can brighten a weak or forbidden transition, though not one that parity forbids, and can shrink the spread between polarisations.", "Spin–orbit coupling, which is left out, may change the gap and this spectrum.", "The onsets share the error of HSE06's gap. In our tests on 44 magnetic insulators of 3d metals, HSE06 missed the measured gap, mostly an edge of absorption, by 0.7 eV on average, and was usually too wide.", "The remaining notes are on the crystal's structure and ground state.", "The gap in r²SCAN+U may be too narrow, but a U on Mo or W can also open a gap in a crystal that is really a metal.", "r²SCAN+U can choose the wrong magnetic order, or give one to a crystal that really has none."], "caution": "Some of these results are doubtful; see the notes after them.", "structure": {"cell": {"a": 5.577, "b": 5.627, "c": 9.659, "alpha": 89.69, "beta": 73.44, "gamma": 60.22}, "sites": [["Sr", "2i", 0.2462, 0.3732, 0.1329], ["Sr", "2i", 0.2526, 0.8708, 0.6183], ["Fe", "2i", 0.494, 0.7553, 0.2572], ["W", "1a", 0, 0, 0], ["Mo", "1g", 0, 0.5, 0.5], ["O", "2i", 0.2436, 0.326, 0.628], ["O", "2i", 0.2444, 0.8263, 0.119], ["O", "2i", 0.2129, 0.655, 0.8678], ["O", "2i", 0.22, 0.1288, 0.361], ["O", "2i", 0.2678, 0.1097, 0.8936], ["O", "2i", 0.2885, 0.5931, 0.3829]], "relaxed_in": "r²SCAN+U (U = 2.5 eV on Fe, 3 eV on W and 2.7 eV on Mo)", "starting_structure": "a calculated one from the Materials Project"}, "values": {"refractive_index_at_long_wavelengths": 2.54, "electronic_permittivity": 6.46, "refractive_index_at_589_nm": 1.44, "refractive_index_at_589_nm_by_polarisation": {"at 32° from c": 0.67, "nearly perpendicular to the bc plane": 1.71, "at 31° from b": 1.94}, "birefringence_at_long_wavelengths": 0.137, "birefringence_at_589_nm": 1.273, "abbe_number": null, "onset_of_direct_absorption_at_1_per_μm_eV": 0.86, "onset_above_band_gap_eV": 0.57, "onset_of_direct_absorption_at_10_per_μm_eV": 1.38, "direct_absorption_at_589_nm_per_μm": 7.2, "efficiency_of_an_ideal_solar_cell_0.5_μm_thick_by_direct_absorption_percent": 3.3}, "ground_state": {"method": "r²SCAN+U", "program": "dft", "energy_above_hull_meV_per_atom": 1, "magnetic_order": "antiferromagnetic"}, "notes_on_the_results": {"notes": ["Every transition is moved up by 0.18 eV, which makes the least direct gap 0.75 eV, as in HSE06. The band gap in HSE06 is 0.30 eV, and without phonons nothing is absorbed between the two.", "The transition across r²SCAN+U's least direct gap is forbidden or nearly so: its Kane energy 2|p|²/m is under 0.01 eV. No transition at that point up to 3.0 eV higher has a mean Kane energy of 1 eV.", "Some polarisation reaches 1 per μm at 0.83 eV, and at 1.36 eV all of them do, a spread of 0.54 eV. The first polarisation lies at 20° from b and the last at 28° from c, 88° apart.", "Up to 8 eV, the mean ε₂, smoothed, has peaks of 4.5 at 1.5 eV, 4.5 at 1.9 eV and 4.9 at 5.0 eV.", "Light of 589 nm lies above the direct gap, so the index there is the real part of a complex one, which we haven't tested and which can change fast with the wavelength. The mean index doesn't rise from 656 nm to 486, where it is 2.39 and 2.10, so it has no Abbe number.", "The mean indices, the absorption, its onsets and the efficiency are from n and k averaged over the three principal polarisations, whose permittivities are the eigenvalues of the complex tensor. The electronic permittivity is the mean of those eigenvalues in the static limit, and so needn't be the mean index squared. At 589 nm the three polarisations have indices of 0.68, 1.70 and 1.94, and coefficients 4πk/λ of 15, 4.2 and 2.3 per μm. The onsets that are given for single polarisations are for linear ones, which needn't be these. Where the polarisations differ much, a real film or powder can be far from their mean, depending on its grains' size and orientation. Strong transitions at lower photon energies push at least one polarisation's ε₁ near or below zero there. Local fields and those transitions' lifetimes would move and weaken that resonance, so the values at this wavelength are only rough.", "Sunlight (AM1.5G) offers 69.0 mA/cm² above the band gap of 0.30 eV, of which a film 500 nm thick on a mirror, with no reflection at its front, absorbs 50.3 by direct transitions. With only the radiative loss of a perfect absorber with that gap, a film's efficiency would be 3.3%.", "Where absorption is strong near so narrow a direct gap, a small error in that gap changes the index greatly, even at long wavelengths. So the index, the permittivity and any birefringence may be far off.", "HSE06 can hold up moments and open a false gap in a compound of a 4d or 5d metal that is really a metal, as many ruthenates and molybdates are."]}, "run_times": {"this_property": ["HSE06 single point with band energies (40 atoms, 16 k-points, bands at 5 k-points, spin-polarised): 2.3 min on 32 vCPUs (AMD EPYC).", "PBEsol+U single point, 3 runs (40 atoms, 9 k-points, spin-polarised): 31 to 43 s each on 4 vCPUs (AMD EPYC), summing to 1.9 min.", "PBEsol+U search for the lowest filling of the orbitals (40 atoms, 9 k-points, spin-polarised, light settings): 4.8 min on 4 vCPUs (AMD EPYC).", "PBEsol+U single point (40 atoms, 9 k-points, spin-polarised): 83 s on 4 vCPUs (AMD EPYC).", "HSE06 single point with band energies (40 atoms, 16 k-points, bands at 5 k-points, spin-polarised): 12 min on 32 vCPUs (AMD EPYC).", "r²SCAN+U single point with independent-particle optics, 2 runs (40 atoms, 84 k-points, spin-polarised): 4.5 min (1 k-point for the optics, 130 empty bands) and 2.2 h (191 empty bands) on 16 vCPUs (AMD EPYC).", "Together these used 44 vCPU-hours."]}}